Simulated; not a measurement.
{"formula": "SrZnOSe", "space_group": "Pnma", "property": "band gap", "method": {"name": "HSE06, without phonons or spin–orbit coupling, but for the values that name the coupling", "program": "dft", "known_error": "In our tests on 150 semiconductors to which it gave 1 to 4 eV, HSE06 missed the measured gap by 0.3 eV on average, and was up to about 1 eV too narrow in ionic ones."}, "caution": "The crystal's structure or ground state is in some doubt; see the notes after the results.", "structure": {"cell": {"a": 6.13, "b": 4.053, "c": 13.537}, "sites": [["Sr", "4c", 0.2424, 0.25, 0.1017], ["Zn", "4c", 0.161, 0.25, 0.8108], ["O", "4c", 0.3392, 0.25, 0.6934], ["Se", "4c", 0.2423, 0.25, 0.413]], "relaxed_in": "r²SCAN", "starting_structure": "a calculated one from the Open Quantum Materials Database"}, "values": {"band_gap_eV": 3.19, "gap_type": "direct", "valence_top_at": "Γ", "conduction_bottom_at": "Γ", "least_direct_gap_eV": 3.19, "band_gap_with_spin_orbit_eV": 3.14}, "ground_state": {"method": "r²SCAN", "program": "dft", "energy_above_hull_meV_per_atom": 21, "band_gap_eV": 2.62, "magnetic_order": "none"}, "notes_on_the_results": {"notes": ["The gap with spin–orbit coupling is HSE06's, less the 0.05 eV that the coupling takes from the gap in r²SCAN on this structure.", "The remaining notes are on the crystal's structure and ground state.", "Another structure of this formula, one from OQMD in space group P6_3mc, lies 21 meV per atom below the crystal."]}, "run_times": {"this_property": ["HSE06 single point with band energies (16 atoms, 30 k-points, bands at 3 k-points): 23 s on 16 vCPUs (AMD EPYC).", "r²SCAN+SOC single point with band energies (16 atoms, 30 k-points, with a search for the band edges over many further k-points): 25 s on 16 vCPUs (AMD EPYC).", "Together these used 13 vCPU-minutes.", "Of these, the runs added for a study of the band edges with spin–orbit coupling (methods run: r²SCAN+SOC) used 6.7 vCPU-minutes.", "A calculation may also rest on runs that weren't added for it."]}}